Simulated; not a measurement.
{"formula": "MnCo2ZnC", "space_group": "P4/mmm", "property": "relaxed structure and formation energy", "method": {"name": "r²SCAN", "program": "dft", "known_error": "On magnetic metals in our tests, it missed measured formation enthalpies by 0.08 eV per atom and volumes by 2% on average. Its competing phases and elements may have used any of our builds. Put on one zero, their energies agreed within 0.13 meV per atom in nine of ten, but about one magnetic run in fifty ended in another state."}, "notes": ["A learned potential took the relaxation's first steps, and DFT finished it. No distortion of lower symmetry was looked for, except any that an order of spins or orbitals brings, so the crystal may be unstable against one.", "The hull is built from a list of measured and predicted phases of these elements, in the same method. Most of those were relaxed by a learned potential and then loosely by DFT, which in a few left the potential's cell as it was.", "In our tests the cohesive energies of 22 transition metals missed by 0.4 eV per atom on average, and a compound carries its elements' errors in proportion.", "The states at the Fermi level are averaged over about 0.1 eV.", "Our list of phases has no other structure of this formula, so none was compared.", "r²SCAN puts the magnetic metals Cr, Fe and Co too low in energy beside many of their compounds, so one that has been made can seem unstable, most of all where that element is among its competing phases. In our tests, the formation energies of CoSb, Co₂P, Zr₂Co, HfCo₂, FeGe, FeSi and Cr₃Si lay about 0.1 to 0.2 eV per atom above measured ones, but those of Pt's alloys with Cr or Fe (CrPt₃, FePt, FePt₃ and Fe₃Pt) lay about as far below.", "r²SCAN can give a metal moments that are too large, or that the real one lacks, and can choose the wrong order."], "structure": {"cell": {"a": 3.76, "c": 3.91}, "sites": [["Mn", "1a", 0, 0, 0], ["Co", "2e", 0, 0.5, 0.5], ["Zn", "1c", 0.5, 0.5, 0], ["C", "1b", 0, 0, 0.5]], "relaxed_in": "r²SCAN", "before_relaxation": {"source": "a calculated one from the Alexandria database", "space_group": "P4/mmm", "cell": {"a": 3.765, "c": 3.814}, "sites": [["Mn", "1a", 0, 0, 0], ["Co", "2e", 0, 0.5, 0.5], ["Zn", "1c", 0.5, 0.5, 0], ["C", "1b", 0, 0, 0.5]]}}, "values": {"formation_energy_eV_per_atom": 0.026, "energy_above_hull_meV_per_atom": 131, "cohesive_energy_eV_per_atom": 4.33, "band_gap_eV": 0.0, "states_at_fermi_level_per_eV_per_atom": 0.65, "unenhanced_sommerfeld_coefficient_mJ_per_K2_per_mol_of_atoms": 1.54, "density_g_per_cm3": 7.52, "volume_Å3_per_atom": 11.06, "magnetic_order": "ferromagnetic", "kind_of_order_is_decided_in_this_method": true, "net_moment_μB_per_formula_unit": 5.72, "dimensions_of_bonding": 3, "is_polar": false, "nearest_neighbours_Å": {"Co–C": 1.88, "Mn–C": 1.96, "Mn–Zn": 2.66}, "neighbours": {"Mn": "2 C at 1.96 Å (180° apart), 4 Zn at 2.66 Å and 8 Co at 2.71 Å", "Co": "2 C at 1.88 Å (180° apart), 4 Co at 2.66 Å, 4 Mn at 2.71 Å and 4 Zn at 2.71 Å", "Zn": "4 Mn at 2.66 Å and 8 Co at 2.71 Å [cuboctahedron]", "C": "4 Co at 1.88 Å and 2 Mn at 1.96 Å [CCo₄Mn₂ octahedron]"}, "shortest_distances_of_other_pairs_Å": {"Mn–Mn": 3.76, "Zn–Zn": 3.76}, "lowest_mixture_of_other_formulas": [{"formula": "MnCo2", "space_group": "Cmmm", "share_of_atoms": 0.429, "formation_energy_eV_per_atom": -0.151, "structure_is_from": "our own calculations"}, {"formula": "MnCoZn2", "space_group": "I4/mmm", "share_of_atoms": 0.229, "formation_energy_eV_per_atom": -0.135, "structure_is_from": "Alexandria"}, {"formula": "C", "share_of_atoms": 0.2}, {"formula": "Co2Zn3", "space_group": "P4_132", "share_of_atoms": 0.143, "formation_energy_eV_per_atom": -0.069, "structure_is_from": "our own calculations"}], "energy_above_that_mixture_meV_per_atom": 131}, "notes_on_the_results": {"notes": ["The formation energy is relative to antiferromagnetic δ-Mn (lower in r²SCAN than its usual form), ferromagnetic fcc Co (lower in r²SCAN than its usual form), hcp Zn and graphite."]}, "run_times": {"relaxation_and_ground_state": ["The learned potential PET-OMat, first guess at the structure, which DFT may not use (5 atoms): 9 s on 4 vCPUs (AMD EPYC).", "r²SCAN single point, 14 runs: from 6 s (5 atoms, 768 k-points, light settings) to 47 s (10 atoms, 384 k-points, spin-polarised, light settings) on 4 vCPUs (AMD EPYC), summing to 3.6 min.", "r²SCAN single point, 3 runs (10 atoms, spin-polarised): from 8 s (432 k-points, light settings) to 14 s (800 k-points) on 16 vCPUs (AMD EPYC), summing to 32 s.", "r²SCAN relaxation, 2 runs (5 atoms, 686 k-points, spin-polarised): 13 s (5 steps) and 18 s (7 steps) on 4 vCPUs (AMD EPYC).", "r²SCAN relaxation, 4 runs (spin-polarised): from 9 s (5 atoms, 1,568 k-points, 4 steps) to 25 s (10 atoms, 7×7×7 k-mesh, 9 steps) on 16 vCPUs (AMD EPYC), summing to 58 s.", "r²SCAN single point with band energies (5 atoms, 1,600 k-points, bands at 343 k-points, spin-polarised): 9 s on 16 vCPUs (AMD EPYC).", "Together these used 44 vCPU-minutes."]}}